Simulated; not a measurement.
{"formula": "LiPt7", "space_group": "Fm-3m", "property": "optical response and colour of a metal", "method": {"name": "r²SCAN", "program": "dft", "known_error": "In our tests on 21 metals, its reflectance near 633 nm missed the measured one by 4 percentage points in the median, but by 19 to 28 in copper, TiN and AuAl₂, and in an earlier test by 38 in VN."}, "notes": ["The spectrum is that of independent particles, without local fields or spin–orbit coupling. The free electrons' damping isn't calculated, but taken as 0.1 eV. The transitions between bands are smeared by 0.1 eV, and their lifetimes, which would smooth peaks and dips, are left out.", "A reflectance is a flat surface's at normal incidence, and the colour is that of its mirror reflection in daylight. They and ε are means over polarisations. The film is free-standing and has that mean ε, and the sunlight is AM1.5G. The sphere is far smaller than the wavelength, and a value for a range is a mean over photon energy.", "The lowest plasmon is taken as the first energy at which ε₁ rises through zero with an ε₂ under 2, or under 5 if that zero is sharp."], "structure": {"cell": {"a": 7.794}, "sites": [["Li", "4a", 0, 0, 0], ["Pt", "4b", 0.5, 0.5, 0.5], ["Pt", "24d", 0, 0.25, 0.25]], "relaxed_in": "r²SCAN", "starting_structure": "a measured one from the Crystallography Open Database"}, "values": {"unscreened_plasma_energy_of_free_electrons_eV": 7.03, "lowest_plasmon_eV": null, "interband_onset_eV": null, "reflectance_percent": {"450 nm": 70, "550 nm": 78, "633 nm": 79, "650 nm": 79}, "permittivity_at_633_nm": {"ε1": -24, "ε2": 20}, "interband_ε2": {"0.5 eV": 135, "0.75 eV": 70, "1 eV": 48, "1.25 eV": 34, "1.5 eV": 25, "2 eV": 18, "3 eV": 9.6, "5 eV": 4.6}, "plasmonic_quality_−ε1/ε2_at_633_nm": 1.2, "colour_CIELAB": {"L*": 91, "a*": -1, "b*": 6, "C*": 6}, "sunlight_absorbed_by_an_opaque_piece_percent": 19, "daylight_through_a_10_nm_film_percent": 20, "absorption_of_a_small_sphere_in_water_um2_per_um3": {"400 to 700 nm": 13, "700 to 1350 nm": 1.8}, "mean_interband_ε2_from_800_to_2500_nm": 54}, "ground_state": {"method": "r²SCAN", "program": "dft", "energy_above_hull_meV_per_atom": 0, "magnetic_order": "none"}, "notes_on_the_results": {"notes": ["The mean ε₁ first rises through zero at 6.50 eV, but with an ε₂ of 3.4 that is too damped to count as a plasmon. With such a loss a zero counts only if its width is under a fifth of its energy, and this one's width is 4.37 eV. The mean ε has no plasmon up to 24 eV.", "The mean ε₂ of the transitions between bands is already over 1 at 0.3 eV, the lowest energy that is looked at, so no onset is given.", "The absorption of a small sphere of it in water has no strong, clear peak between 0.5 and 5 eV, but rises to 114 μm² per μm³ by 5 eV. The sphere's plasmon needs ε₁ near −3.5 and a small ε₂."]}, "run_times": {"this_property": ["r²SCAN single point with independent-particle optics (8 atoms, 8×8×8 k-mesh, 72 empty bands): 7.5 min on 4 vCPUs (AMD EPYC)."]}}